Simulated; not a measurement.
{"formula": "IrZn4", "space_group": "C2/c", "property": "Mössbauer parameters", "of": {"nucleus": "193Ir"}, "method": {"name": "r²SCAN", "program": "dft", "known_error": "These runs use's own PAW data, which differ from the ground state's."}, "notes": ["Spin–orbit coupling is left out, which can move the gradients at and beside Ir. In our tests it moved some heavy elements' by next to nothing, and Bi's in Bi₂Se₃ by over half.", "Where the asymmetry is near 1, the signs and Vzz's axis say little."], "caution": "The crystal's structure or ground state is in some doubt; see the notes after the results.", "structure": {"cell": {"a": 9.136, "b": 4.717, "c": 6.839, "beta": 110.96}, "sites": [["Ir", "4e", 0, 0.1678, 0.25], ["Zn", "8f", 0.0883, 0.3291, 0.945], ["Zn", "8f", 0.2064, 0.1431, 0.6481]], "relaxed_in": "r²SCAN", "starting_structure": "a guess, made by putting other elements into another crystal's structure, and relaxing or resizing it with learned potentials"}, "values": {"sites": {"Ir": {"isomer_shift_mm_per_s": -0.63, "quadrupole_splitting_mm_per_s": 1.58, "Vzz_1e21_V_per_m2": 9.26, "asymmetry": 0.83, "Vzz_axis": "along c"}}}, "ground_state": {"method": "r²SCAN", "program": "dft", "energy_above_hull_meV_per_atom": 0, "magnetic_order": "none"}, "notes_on_the_results": {"notes": ["The parameters are for atoms at rest. Velocities are for the γ ray of 73 keV. The splitting has the sign of eQVzz, for the ground level's tabulated quadrupole moment Q of +751 mb (Stone, IAEA, INDC(NDS)-0833, 2021).", "By Löwdin's projections in the DFT code, Ir's d orbitals hold 8.63 electrons, and dxy + dx²−y² − (dxz + dyz)/2 − dz² is −0.03, with z along the axis of Vzz. These counts move charge from anions to cations, so they compare only between sites with like neighbours, and to about 0.03 electron. A positive imbalance makes Vzz more positive, but uneven p orbitals, which aren't counted, often outweigh it.", "The isomer shift is against Ir metal, from the density at the nucleus by a straight line that is fitted to the measured shifts of 7 sites. So few sites make the known error itself unsure, and five of them are complex ions, which we calculated in salts of our own choice.", "The remaining notes are on the crystal's structure and ground state.", "Learned potentials relaxed some other structures of this formula and put them higher, and DFT didn't calculate them, so one may still be lower."]}, "run_times": {"this_property": ["r²SCAN single point with electric field gradients (10 atoms, 3,179 k-points): 31 s on 16 vCPUs (Intel Xeon).", "r²SCAN single point with electric field gradients on a coarser k-mesh as a check (10 atoms, 1,470 k-points): 1.8 min on 4 vCPUs (Intel Xeon).", "r²SCAN single point (10 atoms, 720 k-points): 17 s on 16 vCPUs (AMD EPYC).", "Together these used 20 vCPU-minutes."]}}